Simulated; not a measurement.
{"formula": "Rb2SrAg2H6", "space_group": "R-3m", "property": "effective masses", "method": {"name": "r²SCAN without spin–orbit coupling or phonons, as the bare bands' conductivity masses, averaged over each edge's carriers at 300 K", "program": "The DFT code and BoltzTraP2 26.3.1", "known_error": "In our tests against HSE06 with spin–orbit coupling, r²SCAN's mean masses were 8% off for the electrons of 12 semiconductors and 13% off for the holes of nine, which were mostly too light."}, "notes": ["A carrier's mass is the harmonic mean over directions.", "The distance to the next band is the least at one k-point, among the states within 0.1 eV of the edge.", "Spin–orbit coupling splits a degenerate valence top, and can make the holes' density-of-states mass lighter.", "Coordinates of k are in the reciprocal axes of the conventional cell.", "The remaining notes are on the crystal's structure and ground state.", "The gap in r²SCAN is typically 20 to 30% too narrow, by our tests."], "structure": {"cell": {"a": 6.189, "c": 19.272}, "sites": [["Rb", "6c", 0, 0, 0.2134], ["Sr", "3a", 0, 0, 0], ["Ag", "6c", 0, 0, 0.4184], ["H", "18h", 0.1659, 0.8341, 0.5815]], "relaxed_in": "r²SCAN", "starting_structure": "a calculated one from the Alexandria database"}, "values": {"electron_mass_mₑ": 0.84, "electron_masses_by_direction_mₑ": {"in the ab plane": 0.96, "along c": 0.68}, "electron_density_of_states_mass_mₑ": 0.8, "effective_density_of_conduction_states_at_300_K_per_cm3": 1.8e+19, "conduction_bottom_at": "Γ", "distance_to_the_next_conduction_band_eV": 1.23, "hole_mass_mₑ": 1.7, "hole_masses_by_direction_mₑ": {"in the ab plane": 1.8, "along c": 1.6}, "hole_density_of_states_mass_mₑ": 2.7, "effective_density_of_valence_states_at_300_K_per_cm3": 1.1e+20, "valence_top_at": "zone-boundary point k = (0, 0, 1.5)", "distance_to_the_next_valence_band_eV": 0.0}, "ground_state": {"method": "r²SCAN", "program": "dft", "energy_above_hull_meV_per_atom": 50, "magnetic_order": "none"}, "notes_on_the_results": {"notes": ["Two bands meet at the valence top, to within 5 meV.", "The remaining notes are on the crystal's structure and ground state.", "The crystal's relaxation began in space group C2/m with 11 atoms in the primitive cell, and ended within 0.03 Å of the higher symmetry of space group R-3m."]}, "run_times": {"this_property": ["r²SCAN single point with band energies, 2 runs (11 atoms, 45 k-points): 10 s (bands at 23 k-points) and 16 s (bands at 70 k-points) on 4 vCPUs (Intel Xeon).", "r²SCAN single point with band energies, 4 runs (11 atoms, 45 k-points): from 5 s to 13 s (both of those: bands at 320 k-points) on 16 vCPUs, summing to 38 s.", "BoltzTraP2, band interpolation and Boltzmann transport (11 atoms, 4 bands, 606 irreducible k-points): 31 s on 4 vCPUs (AMD EPYC).", "Together these used 14 vCPU-minutes."]}}